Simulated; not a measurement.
{"molecule": "HfCl2(OEt)", "what": "The cross section and rate for the ionisation of dichloro(ethoxo)hafnium by electrons, with its polarisability, in the gas", "formula": "C2H5Cl2HfO", "ligands": {"OEt": "ethoxo"}, "about": "Each species is calculated as one molecule in vacuum, in its lowest form found. Molecules are chosen to fill series, and some have never been made.", "series": ["The ions of MCl2(OEt), in the gas", "The ions of HfCl2X, in the gas", "The ions of HfClₙ(OEt), in the gas", "The ions of HfCl₃₋ₙ(OEt)ₙ, in the gas"], "method": {"structure": "The lowest form found of the neutral, a doublet, from starts that the learned potential OrbMol-v2 proposed. It was relaxed in ωB97X-D3(BJ), in PySCF.", "cross_section": "The binary-encounter-Bethe (BEB) model of Kim and Rudd (Phys. Rev. A 50, 3954), a formula with no fitted constant, on the binding and kinetic energies of Hartree–Fock orbitals from PySCF 2.15.1. Those are in def2-TZVP. The level with the largest share (100%) of the orbital that ωB97X-D3(BJ)'s ion lacks is moved to ωB97M-V's vertical ionisation energy, as is any that lies above that, and the others keep Hartree–Fock's energies, which are often too deep. The rates depend strongly on those levels, so they're rougher than the peak. It's the total over all the ions that a collision gives, but leaves out excitation followed by autoionisation. Orbitals of like energies are listed together. Atoms beyond Ne have that basis uncontracted, and SBKJC core potentials, after Huo and Kim (Chem. Phys. Lett. 319, 576). Ionisation from those cores is left out.", "on_G₀W₀'s_levels": "The same sum, on ωB97X-D3(BJ)'s orbitals in that basis, with their binding energies from PySCF's G₀W₀ (density-fitted, by analytic continuation), and with no level moved. Each estimates a band of the photoelectron spectrum, without spin–orbit coupling, though beyond about 20 eV a real band often breaks up into satellites. Levels that DFT puts deeper than 40 eV only keep DFT's energies, and are marked so. A level's make-up is Löwdin's, in the free atoms' orbitals. Each spin has levels of its own, which only roughly stand for the ion's multiplets.", "dipole_and_polarisability": "ωB97M-V without its VV10 term, in PySCF, with all electrons in x2c-TZVPPall and diffuse functions. The polarisability is the electronic part alone, from the dipole in small static fields."}, "checks_against_measurements": ["On 1 measured peak cross section of a transition metal's compound, BEB on Hartree–Fock's levels is off by 0.30 Å² (2.0%), but that is too few to judge. BEB on G₀W₀'s levels is off by 9.7%.", "The rates, and the cross sections away from the peak, aren't checked.", "On 23 measured first photoelectron bands of transition metals' compounds (mostly closed shells), G₀W₀ is off by a mean of 0.25 eV (2.6%) and at most 0.7 eV, which passes the limit of 5% that was set beforehand. Their deeper levels aren't checked.", "On 16 measured polarisabilities (of hydrides, halides, three metallocenes and OsO4), ωB97M-V is off by a mean of 0.31 Å³ (3.6%), which passes the limit of 6% that was set beforehand, as do its trends. It had no case like this one, so this counts as unchecked."], "vertical_ionisation_energy_eV": {"ωB97M-V": 7.31, "PBE0-D3(BJ)": 7.34, "r²SCAN-D4": 7.39, "B2GP-PLYP-D3(BJ)": 7.27, "CCSD(T)": 7.29}, "Hartree–Fock_orbitals_[binding_eV,kinetic_eV,electrons]": [[8.3, 25.4, 1, "moved to the ionisation energy"], [12.4, 32.7, 3], [12.6, 30.1, 2], [12.8, 22.4, 2], [12.8, 24.3, 2], [12.8, 36.6, 3], [13.6, 28.9, 2], [14.2, 24.9, 2], [14.9, 30.9, 2], [14.9, 35.4, 2], [16.5, 43.9, 2], [18.0, 43.7, 2], [18.1, 30.5, 2], [23.2, 40.6, 2], [27.7, 40.6, 2], [28.9, 15.7, 4], [36.1, 70.5, 2], [44.6, 44.5, 1], [45.9, 42.9, 4], [46.4, 43.2, 1], [82.3, 33.1, 2], [306.5, 436.0, 4], [559.6, 794.4, 2]], "BEB_cross_section_Å²": {"8 eV": 0.11, "10 eV": 0.436, "12 eV": 0.714, "15 eV": 2.3, "20 eV": 6.11, "30 eV": 11.4, "50 eV": 15.7, "70 eV": 16.7, "100 eV": 16.3, "200 eV": 12.9, "500 eV": 7.61, "1000 eV": 4.61}, "its_peak": {"eV": 74, "Å²": 16.7}, "BEB_rate_coefficient_for_Maxwellian_electrons_m³_per_s": {"kT = 2 eV": {"value": 5.8e-16, "with_the_methods'_highest_and_lowest_ionisation_energies": [5.5e-16, 5.9e-16]}, "kT = 3 eV": {"value": 3.7e-15, "with_the_methods'_highest_and_lowest_ionisation_energies": [3.7e-15, 3.8e-15]}, "kT = 5 eV": {"value": 2.3e-14, "with_the_methods'_highest_and_lowest_ionisation_energies": [2.2e-14, 2.3e-14]}, "kT = 10 eV": {"value": 1.2e-13, "with_the_methods'_highest_and_lowest_ionisation_energies": [1.1e-13, 1.2e-13]}}, "on_G₀W₀'s_levels": {"G₀W₀_levels_[binding_eV,kinetic_eV,electrons,make-up]": [[7.3, 25.1, 1, "64% Hf 5d, 33% Hf 6s"], [11.3, 43.7, 2, "40% O 2p, 40% Cl 3p"], [11.6, 44.8, 2, "46% O 2p"], [11.9, 25.3, 2, "80% Cl 3p"], [11.9, 29.6, 2, "77% Cl 3p"], [12.1, 22.5, 4, "89% Cl 3p"], [12.7, 28.8, 2, "68% Cl 3p"], [13.2, 25.2, 2, "80% Cl 3p"], [13.9, 35.0, 2, "44% C 2p, 31% H 1s"], [14.2, 31.4, 2, "50% C 2p, 36% H 1s"], [15.1, 42.4, 2, "49% C 2p, 33% O 2p"], [16.6, 44.7, 2, "40% O 2p, 34% C 2p"], [16.8, 29.6, 2, "56% C 2p, 23% H 1s"], [20.9, 42.2, 2, "31% C 2s, 30% H 1s"], [24.3, 15.7, 4, "90% Cl 3s"], [24.5, 42.3, 2, "50% C 2s, 25% H 1s"], [30.8, 70.7, 2, "62% O 2s"], [41.5, 43.4, 3, "99% Hf 5p", "DFT's"], [42.0, 42.9, 3, "95% Hf 5p", "DFT's"], [73.9, 33.6, 2, "98% Hf 5s", "DFT's"], [280.5, 435.5, 4, "99% C 1s", "DFT's"], [523.5, 793.8, 2, "100% O 1s", "DFT's"]], "BEB_cross_section_Å²": {"8 eV": 0.112, "10 eV": 0.44, "12 eV": 0.826, "15 eV": 3.22, "20 eV": 7.59, "30 eV": 13.4, "50 eV": 18.0, "70 eV": 18.9, "100 eV": 18.2, "200 eV": 14.4, "500 eV": 8.37, "1000 eV": 5.06}, "its_peak": {"eV": 72, "Å²": 18.9}, "BEB_rate_coefficient_for_Maxwellian_electrons_m³_per_s": {"kT = 2 eV": 7e-16, "kT = 3 eV": 4.7e-15, "kT = 5 eV": 2.8e-14, "kT = 10 eV": 1.4e-13}, "agreement": "Its first level, at 7.31 eV, is within 1% of ωB97M-V's vertical ionisation energy without its spin–orbit shift. Its peak is 13% above that on Hartree–Fock's levels, and its rate at kT = 3 eV is 25% above theirs."}, "in_ωB97M-V": {"dipole_moment_D": 3.35, "mean_polarisability_Å³": 15.4}, "atoms_in_ωB97X-D3(BJ)_Å": "Hf 0.000 0.000 0.000; Cl -1.396 -1.870 0.300; Cl -0.784 2.209 -0.191; C 3.868 0.918 -0.699; C 3.263 -0.396 -0.241; O 1.861 -0.288 -0.117; H 3.649 1.712 0.019; H 3.461 1.209 -1.671; H 4.953 0.823 -0.792; H 3.482 -1.195 -0.956; H 3.669 -0.693 0.730", "run_times": ["ωB97X-D3(BJ) relaxations of a neutral species, with its vibrations, and its single points in four functionals and with spin–orbit coupling, and its ions at that structure, its Hartree–Fock orbitals and its dipole in small fields, in PySCF (11 atoms): 820 s on 8 vCPUs (AMD EPYC).", "ωB97X-D3(BJ) single points of a neutral and its cation, with the neutral's Hartree–Fock orbitals and G0W0 levels, in PySCF (11 atoms): 137 s on 8 vCPUs (AMD EPYC)."]}